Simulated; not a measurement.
{"formula": "Li2SiF6", "space_group": "P321", "property": "band gap under pressure", "method": {"name": "r²SCAN, from cells of slightly less and more volume with the shape and atoms relaxed, at 0 K", "program": "dft", "known_error": "In our tests of r²SCAN on nine mostly stiff crystals without moments, the gap's dE/d ln V was on average 1.0 eV from the measured one and its dE/dP 7 meV per GPa, though a soft crystal's error per GPa can be many times that."}, "notes": ["The remaining notes are on the crystal's structure and ground state.", "The gap of a halide in r²SCAN is typically 25 to 35% too narrow, by our tests."], "structure": {"cell": {"a": 8.164, "c": 4.505}, "sites": [["Li", "3e", 0.3681, 0, 0], ["Li", "3f", 0.7028, 0, 0.5], ["Si", "1a", 0, 0, 0], ["Si", "2d", "1/3", "2/3", 0.5114], ["F", "6g", 0.0943, 0.197, 0.7869], ["F", "6g", 0.1372, 0.5823, 0.7261], ["F", "6g", 0.2261, 0.4697, 0.2972]], "relaxed_in": "r²SCAN", "starting_structure": "a calculated one from the Materials Project"}, "values": {"gap_slope_with_pressure_meV_per_GPa": 116, "gap_slope_with_log_volume_eV": -6.1, "least_direct_gap_slope_with_log_volume_eV": -6.1, "hydrostatic_bulk_modulus_GPa": 52.5}, "ground_state": {"method": "r²SCAN", "program": "dft", "energy_above_hull_meV_per_atom": 0, "band_gap_eV": 9.58, "magnetic_order": "none"}, "notes_on_the_results": {"notes": ["With 2% less and more volume (steps of 0.02 in ln V), and the shape and atoms relaxed, the pressure changes by +1.11 and −0.99 GPa, which is a bulk modulus of 52.5 GPa. Each 1% of volume changes a by 0.27% and c by 0.45%.", "The r²SCAN gap changes by +123 meV when squeezed and by −121 meV when stretched, so dE/d ln V is −6.10 eV and dE/dP is 116.1 meV per GPa.", "The gap stays direct, so the least direct gap has nearly the same slope."]}, "run_times": {"this_property": ["r²SCAN relaxation in a fixed cell, 5 runs (27 atoms, 180 k-points): from 10 s (2 steps) to 20 s (4 steps) on 16 vCPUs (AMD EPYC), summing to 75 s.", "r²SCAN single point with band energies, 3 runs (27 atoms, 36 k-points, bands at 24 k-points): 23 to 24 s each on 4 vCPUs (AMD EPYC), summing to 71 s.", "Together these used 25 vCPU-minutes."]}}